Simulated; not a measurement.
{"material": "amorphous Ti₀.₇Nb₀.₃O₂.₁₅ on GaAs", "family": "amorphous insulators on silicon, germanium and other cubic channels", "design": {"channel": "GaAs", "host": "Ti", "guest": "Nb", "share": 0.3, "nitrogen": 0}, "what": "band alignment of amorphous Ti₀.₇Nb₀.₃O₂.₁₅ and GaAs(001), as the mean of 10 stacks", "method": "A stack is periodic, with two abrupt interfaces on GaAs(001), and has no native oxide, interlayer, hydrogen or fixed charge. Both of the channel's faces end in Ga. The insulator has just enough extra anions to take the electrons of the faces' cut bonds. The insulator was melted and quenched between the faces by the learned potential PET-MAD, with every mass set to 25 u, under restraints that keep the channel whole, its back bonds free of anions, the anions apart and the film unpolarised. Then r²SCAN relaxed it for up to about eight steps at one k-point, with the channel's inner planes held, and lined up the two sides by the potentials at their atoms. The insulator's edges are medians over 6 cells of the glass alone, which PET-MAD quenched and r²SCAN relaxed. They are from PBE0 with 1/ε∞ of exact exchange, in one snapshot of PET-MAD's zero-point and 300 K vibrations. The channel's edges are HSE06's at r²SCAN's lattice, with the valence edge raised as spin–orbit coupling raises r²SCAN's. The code is our DFT code, but for the channel's lattice and spin–orbit shift and the glass's ε∞, which are VASP's. The optical permittivity is from r²SCAN in VASP.", "check_against_measurements": {"summary": "This method failed its check, against internal photoemission from one group on 12 channels and photoemission from seven groups on silicon. Between channels, a change in the insulator's conduction edge over the channel's valence edge was 0.68 eV off (root mean square), where 0.5 was allowed and predicting no change gives 0.70. A change of insulator was 0.69 eV off for electrons, against 0.64, and 0.87 for holes, against 0.92. Without silica, both were about twice as far off as predicting no change. Against internal photoemission, the conduction edges of insulators other than silica lay 0.5 eV too low on silicon, on average, and 0.5 eV too high on germanium. Barriers for holes were 0.7 eV too high on average, and Al₂O₃'s and HfO₂'s on silicon 0.9 to 2.3 eV too high. Nine of the alloy channels weren't compared, SiGe among them. The channel's gap, which the barrier for electrons subtracts, is unchecked, as are the density, the permittivity and the bonds.", "properties": {}}, "caveats": ["The potential feels no long-range field, and it sets where the ions near the interface end up, and so the interface's dipole. Melting eight pairs again in r²SCAN moved their mean barriers by up to 0.7 eV, and the standard errors leave that out.", "A stack has a gap if r²SCAN gives it over 0.3 eV at its one k-point. The others are averaged in, and the mean is unsound if they are the majority.", "By our own rule, a cell is partly crystallised if its cations' strongest Bragg peak is over half a perfect crystal's. Glassy ones have 0.15 to 0.4 of it, and some lie between.", "The hybrid's gaps of these glasses can miss those of real films by about 2 eV either way. Silica's is 9.9 eV against a measured 8.9 (Afanas'ev and Stesmans, 2000)."], "percent_of_stacks_with_a_gap": 100.0, "channel_gap_ev": 1.231, "values": {"electron_barrier_ev": 0.665, "hole_barrier_ev": 3.15, "insulator_gap_ev": 5.046, "density_g_cm3": 3.27, "optical_permittivity": 4.097}, "standard_errors_of_sampling": {"electron_barrier_ev": 0.099, "hole_barrier_ev": 0.105, "insulator_gap_ev": 0.159, "density_g_cm3": 0.086, "optical_permittivity": 0.147}, "standard_deviation_between_stacks_ev": 0.192, "with_the_glass_edges_from": {"r2scan": {"electron_barrier_ev": -0.084, "hole_barrier_ev": 2.297}, "hse06": {"electron_barrier_ev": 0.356, "hole_barrier_ev": 2.963}, "dielectric_dependent_pbe0_at_rest": {"electron_barrier_ev": 0.709, "hole_barrier_ev": 3.3}}, "partly_crystallised_but_counted_with_the_rest": {"stacks": "0 of 10", "cells_of_the_glass": "0 of 6"}, "definitions": "The barrier for holes is the channel's valence edge less the insulator's, and that for electrons is the insulator's conduction edge less the channel's. By our own rule, the glass's valence edge passes over one filled level for every 20 anions, which in oxides usually puts it 0.2 to 0.7 eV under the highest, and with nitrogen can put it further. Its conduction edge passes over up to as many empty levels that are spread over fewer than ten atoms.", "run_times": ["r²SCAN and HSE06 on the channel's crystal in our DFT code (8 atoms): 46 s on 16 vCPUs (Intel Xeon).", "melt, quench and vibrations of the glass with PET-MAD, 6 runs (104 atoms): 1,478 to 1,916 s each on 4 vCPUs (AMD EPYC).", "r²SCAN relaxation of the glass in our DFT code, 6 runs (104 atoms): 357 to 1,342 s each on 16 vCPUs (AMD EPYC, Intel Xeon).", "levels of the glass in our DFT code, once with HSE06 and twice with dielectric-dependent PBE0, 6 runs (104 atoms): 288 to 648 s each on 16 vCPUs (AMD EPYC).", "melt and quench of the insulator on the channel with PET-MAD, 10 runs (226 atoms): 824 to 3,261 s each on 16 vCPUs (AMD EPYC).", "r²SCAN relaxation of the stack in our DFT code, 10 runs (226 atoms): 227 to 1,166 s each on 16 vCPUs (AMD EPYC, Intel Xeon)."]}